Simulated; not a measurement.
{"formula": "CaMg6ZnO8", "space_group": "P4/mmm", "property": "elastic stiffness", "method": {"name": "r²SCAN, from the stresses under strains of about 1% with the atoms relaxed, at 0 K", "program": "dft", "known_error": "In our tests of r²SCAN on semiconductors and insulators without moments, the bulk modulus was typically 6% from the measured one (167 crystals), and the shear modulus 4%, mostly too high (57)."}, "notes": ["The constants are the independent ones, in Voigt's notation, with x along a and y in the plane of a and b.", "The first three moduli are a polycrystal's, as Hill's means of Reuss's and Voigt's bounds, and they give the sound speeds and the Debye temperature. The hydrostatic bulk modulus is a single crystal's, in the limit of zero pressure. The minimum conductivity is Cahill's estimate of what vibrations alone would carry in the same solid fully disordered, at high temperature, and isn't the crystal's.", "An elastically stable crystal can still have unstable vibrations.", "The remaining notes are on the crystal's structure and ground state.", "The gap in r²SCAN is typically 20 to 30% too narrow, by our tests."], "caution": "The crystal's structure or ground state is in some doubt; see the notes after the results.", "values": {"bulk_modulus_GPa": 159, "shear_modulus_GPa": 113, "young_modulus_GPa": 275, "poisson_ratio": 0.21, "elastically_stable": true, "elastic_constants_GPa": {"C11": 284, "C12": 91.0, "C13": 97.1, "C33": 291, "C44": 128, "C66": 126}, "density_g_per_cm3": 3.93, "hydrostatic_bulk_modulus_GPa": 159, "bulk_modulus_bounds_GPa": [159, 159], "shear_modulus_bounds_GPa": [112, 115], "universal_anisotropy_index": 0.1, "bulk_over_shear_modulus": 1.4, "young_moduli_along_x_y_z_GPa": [238, 238, 241], "linear_compressibilities_along_x_y_z_per_TPa": [2.15, 2.15, 2.0], "longitudinal_sound_speed_km_per_s": 8.88, "transverse_sound_speed_km_per_s": 5.37, "mean_sound_speed_km_per_s": 5.94, "debye_temperature_K": 820, "minimum_lattice_thermal_conductivity_W_per_m_K": 2.4}, "structure": {"cell": {"a": 4.323, "c": 8.563}, "sites": [["Ca", "1a", 0, 0, 0], ["Mg", "1b", 0, 0, 0.5], ["Mg", "1d", 0.5, 0.5, 0.5], ["Mg", "4i", 0, 0.5, 0.2562], ["Zn", "1c", 0.5, 0.5, 0], ["O", "2e", 0, 0.5, 0.5], ["O", "2f", 0, 0.5, 0], ["O", "2g", 0, 0, 0.2647], ["O", "2h", 0.5, 0.5, 0.2532]], "relaxed_in": "r²SCAN", "starting_structure": "a calculated one from the Alexandria database"}, "ground_state": {"method": "r²SCAN", "program": "dft", "energy_above_hull_meV_per_atom": 84, "magnetic_order": "none"}, "notes_on_the_results": {"notes": ["The remaining notes are on the crystal's structure and ground state.", "Learned potentials relaxed some other structures of this formula and put them higher, and DFT didn't calculate them, so one may still be lower."]}, "run_times": {"this_property": ["r²SCAN relaxation in a fixed cell for the elastic constants, 4 runs (16 atoms, 128 k-points): from 9 s (4 steps) to 12 s (3 steps) on 16 vCPUs, summing to 42 s."]}}